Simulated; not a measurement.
{"formula": "Ba5Cu", "space_group": "Cm", "property": "Bader charges", "method": {"name": "r²SCAN, with Bader's analysis of the density", "program": "our DFT code", "known_error": "In our tests on over 100 crystals, our DFT code's and VASP's mean charges of an element differed by 0.01 e in the median, and by about 0.3 e at most, in perchlorates, where our DFT code's match a calculation with all the electrons."}, "notes": ["Sites are numbered by element in the order of the structure's list, and are given only where an element's atoms differ by 0.05 e or more.", "A Bader charge is not an oxidation state: in a salt it's usually smaller, and in an alloy it also counts how the atoms share the space.", "Our own script averages the atoms' charges, and gives any maximum of the density on a bond between two like atoms of a non-metal or metalloid to those atoms.", "The remaining notes are on the crystal's structure and ground state.", "r²SCAN can give a metal moments that are too large, or that the real one lacks, and can choose the wrong order."], "caution": "Some of these results are doubtful; see the notes after them.", "structure": {"cell": {"a": 14.946, "b": 4.235, "c": 11.196, "beta": 107.16}, "sites": [["Ba", "2a", 0, 0, 0], ["Ba", "2a", 0.0947, 0, 0.4099], ["Ba", "2a", 0.3, 0, 0.2067], ["Ba", "2a", 0.3924, 0, 0.6054], ["Ba", "2a", 0.6994, 0, 0.798], ["Cu", "2a", 0.7612, 0, 0.4105]], "relaxed_in": "r²SCAN", "starting_structure": "a calculated one from the Alexandria database"}, "values": {"mean_charges_e": null}, "ground_state": {"method": "r²SCAN", "program": "our DFT code", "energy_above_hull_meV_per_atom": 53, "magnetic_order": "ferromagnetic", "kind_of_order_is_decided_in_this_method": false}, "notes_on_the_results": {"notes": ["A run for this analysis departs from the ground state's: a moment differs by 1.64 μB. So one of the two isn't converged, or they are in different states. For that reason its figures, which follow, don't count as the crystal's values.", "Bader charges, in e, as each element's mean: Ba +0.32 and Cu −1.58.", "Where an element's atoms differ, their charges by site are: Ba1 −0.07, Ba2 +0.57, Ba3 +0.53, Ba4 +0.49 and Ba5 +0.05.", "The atoms' regions have mean volumes, in Å³, of: Ba 58.6 and Cu 45.8.", "The remaining notes are on the crystal's structure and ground state.", "The crystal's relaxation moved far from the starting structure.", "The magnetic order is undecided, since no order with opposed spins was tried."]}, "run_times": {"this_property": ["Our DFT code, r²SCAN single point with Bader charges (6 atoms, 288 k-points, spin-polarised): 11 min on 16 vCPUs (AMD EPYC)."]}}